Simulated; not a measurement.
{"formula": "Mg14MnFeO16", "space_group": "P4/mmm", "property": "relaxed structure and formation energy", "method": {"name": "r²SCAN+U (U = 1.7 eV on Mn and 2.5 eV on Fe)", "program": "dft", "known_error": "On oxides and halides with a U in our tests, it missed measured formation enthalpies by 0.03 eV per atom and volumes by 1% on average. Its competing phases and elements may have used any of our builds. Put on one zero, their energies agreed within 0.13 meV per atom in nine of ten, but about one magnetic run in fifty ended in another state."}, "notes": ["A learned potential took the relaxation's first steps, and DFT finished it. No distortion of lower symmetry was looked for, except any that an order of spins or orbitals brings, so the crystal may be unstable against one.", "The hull is built from a list of measured and predicted phases of these elements, in the same method. Most of those were relaxed by a learned potential and then loosely by DFT, which in a few left the potential's cell as it was.", "The energies of the metals with a U, and of O₂, F₂ and Cl₂, each have a shift that is fitted to measured formation enthalpies.", "A label such as Mg1 counts that element's sites, in the structure's order.", "The formation energy is relative to hcp Mg, Mn's fitted energy, Fe's fitted energy and O₂'s fitted energy.", "The relaxed crystal is itself among the listed phases, one from the Materials Project.", "In our tests on oxides, the gap in r²SCAN with a U missed measured ones by 0.5 eV on average, and was about as often too wide as too narrow.", "r²SCAN+U can choose the wrong magnetic order, or give one to a crystal that really has none."], "caution": "Some of these results are doubtful; see the notes after them.", "values": {"formation_energy_eV_per_atom": -2.868, "energy_above_hull_meV_per_atom": 13, "band_gap_eV": 3.18, "density_g_per_cm3": 3.87, "volume_Å3_per_atom": 9.49, "magnetic_order": "antiferromagnetic", "kind_of_order_is_decided_in_this_method": true, "net_moment_μB_per_formula_unit": 0.0, "dimensions_of_bonding": 3, "is_polar": false, "nearest_neighbours_Å": {"Mg–O": 2.06, "Fe–O": 2.11, "Mn–O": 2.11}, "neighbours": {"Mg1": "6 O (2 at 2.06, 2 at 2.08 and 2 at 2.11 Å) [MgO₆ octahedron]", "Mg2, Mg3 and Mg4": "6 O at 2.10 to 2.14 Å [MgO₆ octahedron]", "Mn": "6 O (2 at 2.11 and 4 at 2.18 Å) [MnO₆ octahedron]", "Fe": "6 O (2 at 2.11 and 4 at 2.16 Å) [FeO₆ octahedron]", "O1": "2 Mn at 2.11 Å and 4 Mg at 2.14 Å", "O2": "2 Fe at 2.11 Å and 4 Mg at 2.14 Å", "O3 and O4": "6 Mg at 2.10 to 2.12 Å", "O5": "5 Mg (1 at 2.06, 2 at 2.11 and 2 at 2.13 Å) and 1 Mn at 2.18 Å", "O6": "5 Mg (1 at 2.08 and 4 at 2.11 Å) and 1 Fe at 2.16 Å"}, "shortest_distances_of_other_pairs_Å": {"Mg–Mg": 2.97, "Mg–Fe": 2.98, "Mg–Mn": 3.0}, "lowest_mixture_of_other_formulas": [{"formula": "MgO", "space_group": "Fm-3m", "share_of_atoms": 0.875, "formation_energy_eV_per_atom": -3.047, "structure_is_from": "the Materials Project"}, {"formula": "MnFe2O4", "space_group": "Fd-3m", "share_of_atoms": 0.073, "formation_energy_eV_per_atom": -1.826}, {"formula": "MnO", "space_group": "Fm-3m", "share_of_atoms": 0.042, "formation_energy_eV_per_atom": -1.97, "structure_is_from": "the Materials Project"}, {"formula": "Fe", "share_of_atoms": 0.01}], "energy_above_that_mixture_meV_per_atom": 13}, "structure": {"cell": {"a": 8.483, "c": 4.219}, "sites": [["Mg", "2e", 0, 0.5, 0.5], ["Mg", "4k", 0.2512, 0.2512, 0.5], ["Mg", "4l", 0.2519, 0, 0], ["Mg", "4n", 0.2475, 0.5, 0], ["Mn", "1b", 0, 0, 0.5], ["Fe", "1d", 0.5, 0.5, 0.5], ["O", "1a", 0, 0, 0], ["O", "1c", 0.5, 0.5, 0], ["O", "2f", 0, 0.5, 0], ["O", "4j", 0.2503, 0.2503, 0], ["O", "4m", 0.2568, 0, 0.5], ["O", "4o", 0.2448, 0.5, 0.5]], "relaxed_in": "r²SCAN+U (U = 1.7 eV on Mn and 2.5 eV on Fe)", "before_relaxation": {"source": "a calculated one from the Materials Project", "space_group": "P4/mmm", "cell": {"a": 8.569, "c": 4.281}, "sites": [["Mg", "2e", 0, 0.5, 0.5], ["Mg", "4k", 0.2504, 0.2504, 0.5], ["Mg", "4l", 0.2521, 0, 0], ["Mg", "4n", 0.2502, 0.5, 0], ["Mn", "1b", 0, 0, 0.5], ["Fe", "1d", 0.5, 0.5, 0.5], ["O", "1a", 0, 0, 0], ["O", "1c", 0.5, 0.5, 0], ["O", "2f", 0, 0.5, 0], ["O", "4j", 0.25, 0.25, 0], ["O", "4m", 0.2567, 0, 0.5], ["O", "4o", 0.2467, 0.5, 0.5]]}}, "notes_on_the_results": {"notes": ["Through its 6 O, each Mg shares edges with 10 to 12 Mg, 0 to 2 Mn and 0 to 2 Fe, and corners with 2 to 6 Mg (Mg–O–Mg 177 to 180°), 0 to 2 Mn and 0 to 2 Fe. Through its 6 O, Mn shares edges with 12 Mg, and corners with 4 Mg and 2 Mn (Mn–O–Mn 180°). Through its 6 O, Fe shares edges with 12 Mg, and corners with 4 Mg and 2 Fe (Fe–O–Fe 180°).", "Another structure of this formula, one from the Materials Project in space group Pmmm, lies 1 meV per atom below the crystal, which counts as a tie, and has nearly the same volume.", "The lowest calculated mixture of competing phases rests on the fitted energy of Fe, with which that metal's compounds are usually off by 0.1 eV for each of its atoms, and seldom by over 0.3. Alloys and other metal-rich compounds of Fe are left out in r²SCAN+U, and one of them might lower the mixture.", "Occupations of the d shells' natural orbitals, out of 1 for each spin, with U = 2.5 eV on Fe and 1.7 eV on Mn: Mn, majority 1.00 × 4, 0.99 and minority 0.12, 0.10, 0.04 × 3; Fe, majority 1.00 × 4, 0.99 and minority 0.99, 0.14, 0.10, 0.04 × 2.", "The electrons with a U may settle in several states, and this is the lowest that a search found in this cell.", "Whether the band gap is direct is left open, since the calculated cell, of 64 atoms, is nearly 32 copies of a smaller one, whose bands it folds together."]}, "run_times": {"relaxation_and_ground_state": ["The learned potential PET-OMat, first guess at the structure, which DFT may not use (32 atoms): 9 s on 4 vCPUs (AMD EPYC).", "r²SCAN+U single point (32 atoms, 32 k-points, spin-polarised): 75 s on 4 vCPUs (Intel Xeon).", "r²SCAN+U search for the lowest filling of the orbitals, 2 runs (spin-polarised, light settings): 19 s (64 atoms, 4 k-points) and 2.5 min (32 atoms, 8 k-points) on 4 vCPUs (AMD EPYC).", "r²SCAN+U single point, 10 runs (32 atoms, spin-polarised): from 10 s (24 k-points, light settings) to 47 s (32 k-points) on 4 vCPUs, summing to 5.4 min.", "r²SCAN+U single point, 10 runs (spin-polarised): from 10 s (64 atoms, 16 k-points, light settings) to 31 s (128 atoms, 8 k-points, light settings) on 16 vCPUs (AMD EPYC), summing to 3.1 min.", "r²SCAN+U relaxation (32 atoms, 32 k-points, spin-polarised, 5 steps): 30 s on 16 vCPUs (Intel Xeon).", "r²SCAN+U single point with band energies, 3 runs (64 atoms, 5×5×5 k-mesh, spin-polarised): from 43 s (bands at 29 k-points) to 75 s (bands at 36 k-points) on 16 vCPUs (AMD EPYC), summing to 3.1 min.", "Together these used 2.4 vCPU-hours."]}}